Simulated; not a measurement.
{"formula": "Y6AuP2Se3", "space_group": "C2/m", "property": "Bader charges", "method": {"name": "r²SCAN, with Bader's analysis of the density", "program": "our DFT code", "known_error": "In our tests on over 100 crystals, our DFT code's and VASP's mean charges of an element differed by 0.01 e in the median, and by about 0.3 e at most, in perchlorates, where our DFT code's match a calculation with all the electrons."}, "notes": ["A Bader charge is not an oxidation state: in a salt it's usually smaller, and in an alloy it also counts how the atoms share the space.", "Our own script averages the atoms' charges, and gives any maximum of the density on a bond between two like atoms of a non-metal or metalloid to those atoms.", "Electrons between the atoms, as in an electride, count as an atom's unless the density has a maximum there.", "The values leave out spin–orbit coupling."], "structure": {"cell": {"a": 17.854, "b": 4.028, "c": 8.251, "beta": 103.69}, "sites": [["Y", "4i", 0.1668, 0, 0.0969], ["Y", "4i", 0.1721, 0, 0.5724], ["Y", "4i", 0.4954, 0, 0.7499], ["Au", "2a", 0, 0, 0], ["P", "4i", 0.3326, 0, 0.6642], ["Se", "2c", 0, 0, 0.5], ["Se", "4i", 0.3322, 0, 0.1687]], "relaxed_in": "r²SCAN", "starting_structure": "a calculated one from the Alexandria database"}, "values": {"mean_charges_e": {"Y": 1.79, "Au": -2.08, "P": -2.03, "Se": -1.52}, "mean_basin_volumes_Å3": {"Y": 15.6, "Au": 35.4, "P": 31.0, "Se": 32.3}}, "ground_state": {"method": "r²SCAN", "program": "our DFT code", "energy_above_hull_meV_per_atom": 41, "magnetic_order": "none"}, "run_times": {"this_property": ["Our DFT code, r²SCAN single point with Bader charges (12 atoms, 288 k-points): 18 s on 16 vCPUs (AMD EPYC)."]}}